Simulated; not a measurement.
{"formula": "AlOCl", "space_group": "Pmmn", "property": "relaxed structure and ground state", "method": {"name": "PBE", "program": "dft", "in_general": "The crystal is relaxed with density functional theory in a plane-wave PAW code, using PBE, a GGA functional, with spin. DFT starts from a learned potential's guess (PET-MAD or PET-OMat) where that lies near the starting structure, and from the starting structure too where the guess goes far. A few collinear magnetic orders are tried wherever a moment survives, and the relaxation keeps the starting symmetry unless such an order lowers it. All this is at 0 K, for perfectly ordered crystals, without zero-point energy, spin–orbit coupling, a Hubbard U or long-range dispersion forces."}, "structure": {"origin_choice": 2, "cell": {"a": 3.171, "b": 3.663, "c": 8.91}, "sites": [["Al", "2a", 0.25, 0.25, 0.0933], ["O", "2b", 0.25, 0.75, 0.0434], ["Cl", "2b", 0.25, 0.75, 0.7173]], "relaxed_in": "PBE", "starting_structure": "a calculated one from the Materials Project", "before_relaxation": {"space_group": "Pmmn", "origin_choice": 2, "cell": {"a": 3.141, "b": 3.619, "c": 7.926}, "sites": [["Al", "2a", 0.25, 0.25, 0.1036], ["O", "2b", 0.25, 0.75, 0.0486], ["Cl", "2b", 0.25, 0.75, 0.6856]]}}, "values": {"volume_Å3_per_atom": 17.25, "density_g_per_cm3": 2.52, "formation_energy_eV_per_atom": -2.355, "band_gap_eV": 5.55, "least_direct_gap_eV": 5.83, "magnetic_order": "none"}, "notes_on_the_results": {"notes": ["Relaxed AlOCl: space group Pmmn, 6 atoms in the primitive cell, 17.25 Å³ per atom, 2.52 g/cm³", "Neighbours: Al has 4 O (2 at 1.88 and 2 at 2.00 Å) and 2 Cl at 2.32 Å [AlO₄Cl₂ octahedron, angles 82 to 105°]. O has 4 Al (2 at 1.88 and 2 at 2.00 Å). Cl has 2 Al at 2.32 Å (86° apart). The shortest Al–Al distance is 2.94 Å.", "The strongest bonds, judged by their lengths, form layers, and the shortest contact between those is Cl–Cl at 4.57 Å.", "Formation energy: −2.355 eV per atom, from fcc Al (space group Fm-3m), O₂ molecules and Cl₂ molecules.", "Magnetism: no moments survive from a start with parallel spins.", "Band gap (PBE): 5.55 eV, indirect, from a point near k = (0.45, 0, 0.5) to Γ. The least direct gap is 5.83 eV, at Γ. Here k is in the reciprocal axes of the conventional cell."]}, "run_times": {"this_calculation": ["PBE single point (6 atoms, 100 k-points, spin-polarised): 7 s on 4 vCPUs (Intel Xeon).", "PBE relaxation, 3 runs (6 atoms): from 6 s (100 k-points, 2 steps) to 14 s (100 k-points, 10 steps) on 4 vCPUs (Intel Xeon), summing to 29 s.", "PBE single point with band energies, 3 runs (6 atoms, 100 k-points): from 5 s (bands at 17 k-points) to 8 s (bands at 124 k-points) on 4 vCPUs (Intel Xeon), summing to 18 s.", "Together these used 3.6 vCPU-minutes."]}}